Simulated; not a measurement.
{"material": "amorphous SiO₂/largely crystalline HfO₂ with an oxide layer of 75% Ca and 25% Ra", "family": "dipole layers between amorphous silica and largely crystalline hafnia", "design": {"dopant": "Ca", "codopant": "Ra", "share": 25}, "added_cations_1e14_per_cm2": {"Ca": 5.44, "Ra": 1.81}, "method": "Learned potentials made this structure. NEP89 quenched the two films, and PET-MAD relaxed them, and then, with every mass set to 25 u, melted the middle of the stack at 5000 K, held it at 3200 K for 4.5 ps, cooled it to 1400 K in 9 ps and then to 100 K, and relaxed it. r²SCAN at 500 eV (PAW, Γ point, dipole correction) then relaxed it for up to 12 steps, towards 0.12 eV/Å. Atoms tagged 0 stayed where the potentials put them, and those tagged 2 moved as one body. The undoped stacks' and crystalline oxides' values were calculated beforehand in the DFT code, with the same PAW files. A threshold shift is the vacuum step of a blank, which is the same stack with a layer of HfO₂, less this stack's.", "check_against_measurements": "This method missed its check: for six elements, differences between mean shifts were 0.32 V off, where 0.25 was allowed and predicting no change gives 0.44. That supports a large change's direction, and not its size. The other quantities are unchecked. No measured shift was compared for Ca. No measured shift was compared for Ra.", "limits": "There is no silicon channel, gate metal or fixed charge, and the layer was put at the interface by hand. The potentials have no explicit long-range electrostatics. PET-MAD's energies favour large dipoles more than r²SCAN's do, so it probably exaggerates differences between layers. The slab's free faces can set its gap. The melt's height is fixed by an assumed volume for each oxide, which the added thickness mostly repeats.", "note": "This is one small glass. Its step scatters from glass to glass by 0.6 to 1.2 V, depending on the layer, so only the mean of many is a prediction. A state's shares are as the DFT code divides it among the atoms, and another division would give other shares.", "zero_of_the_shifts": "The blank only adds HfO₂ to HfO₂, which should shift nothing, yet its vacuum step lies 0.26 ± 0.05 V from that of the stack with no layer, for an unknown cause. So the zero of these shifts is unsure by about that much, and those from the blank were mostly more negative than the measured ones.", "threshold_shift_of_all_cells_V": {"mean": -1.107, "standard_error": 0.083, "cells": 127, "mean_from_the_stack_with_no_layer": -0.846}, "r2SCAN": {"vacuum_step_hafnia_less_silica_eV": 0.299, "slab_gap_eV": 3.291, "highest_filled_state_shares": {"O": 0.95, "Si": 0.0, "Hf": 0.05, "Ca": 0.0, "Ra": 0.0}, "lowest_empty_state_shares": {"O": 0.56, "Si": 0.09, "Hf": 0.24, "Ca": 0.08, "Ra": 0.03}, "threshold_shift_V": -2.227, "largest_force_left_eV_per_angstrom": 0.179, "dopants": {"Ca": {"effective_coordination_number": 4.41, "oxygen_bond_angstrom": 2.331, "share_of_its_oxygens_on_Si": 0.42, "share_of_its_oxygens_on_Hf": 0.83}, "Ra": {"effective_coordination_number": 5.85, "oxygen_bond_angstrom": 2.811, "share_of_its_oxygens_on_Si": 0.07, "share_of_its_oxygens_on_Hf": 1.0}}, "Si_O_Si_bridges": 42, "oxygens_on_one_Si": 12, "O_O_bonds": 0}, "structure_from_the_learned_potentials": {"cell_angstrom": [10.5, 10.5, 29.0], "elements": "O O O O Si O O Si Si Si O O Si O O O O Si Si O O O O O Si Si O Si O O O O O Si Si Si O Si Si Si Si O O O O O O Si O O O O O O O O O O Si Si Si O O Si O O Si O O O Si O O O O O Hf O O Hf O O O O Hf O O O O O O O Hf O Hf O Hf O O Hf O O Hf Hf Hf Hf O Hf Hf O O Hf O O Hf O O O O O O Hf Hf O Hf O O O O O Hf Hf Hf O O Hf O Hf O O Hf O O O Ca Ca Ca O Ca Ca O Ra O O O O O Ca Ra O", "tags": "1011010000011000100100010110010101111111100011011001010111101110100100012111122221221221111122111222111211122112121221212111211212122222122112221111111111111111", "positions_angstrom": [[0.263, 5.47, 10.792], [8.428, 9.501, 7.476], [1.289, 2.375, 9.644], [9.909, 1.633, 11.28], [6.46, 1.243, 6.0], [6.633, 8.785, 12.383], [7.334, 5.438, 5.717], [0.918, 10.482, 6.514], [5.293, 10.36, 8.245], [8.407, 6.592, 6.175], [3.147, 2.494, 6.083], [6.974, 6.527, 11.124], [6.484, 8.068, 10.96], [2.041, 4.934, 6.053], [6.105, 4.55, 7.967], [6.341, 0.931, 7.592], [3.029, 8.836, 12.079], [0.314, 2.493, 8.327], [7.405, 8.448, 8.172], [1.664, 9.759, 10.057], [0.814, 1.424, 7.237], [8.409, 8.034, 5.345], [5.873, 8.886, 7.783], [4.786, 5.217, 10.209], [0.693, 5.272, 6.921], [3.586, 7.636, 11.115], [7.45, 1.248, 10.541], [3.574, 0.929, 6.128], [9.287, 2.164, 8.72], [5.298, 2.753, 9.762], [3.861, 0.274, 7.604], [0.481, 9.239, 12.403], [2.281, 0.068, 5.616], [0.355, 9.313, 9.213], [2.254, 3.924, 13.15], [7.41, 5.352, 12.114], [5.965, 4.794, 12.697], [0.901, 6.506, 9.733], [8.949, 1.211, 9.988], [8.263, 2.087, 14.72], [1.764, 9.794, 11.666], [7.872, 6.982, 7.668], [10.147, 10.115, 5.566], [5.003, 0.852, 5.33], [4.94, 8.042, 10.368], [10.441, 7.827, 9.678], [0.218, 3.897, 7.586], [5.797, 1.462, 10.626], [2.015, 0.887, 11.903], [9.927, 5.966, 6.15], [1.153, 6.205, 8.149], [4.12, 6.624, 12.326], [7.592, 0.254, 5.34], [5.259, 1.548, 12.13], [3.555, 4.084, 8.094], [5.236, 0.141, 9.837], [3.448, 4.161, 12.11], [10.423, 3.012, 18.15], [1.017, 1.92, 11.167], [6.264, 4.364, 6.335], [4.651, 5.151, 11.81], [9.608, 10.26, 9.667], [2.394, 6.958, 10.301], [4.898, 4.13, 9.007], [1.237, 5.108, 13.596], [6.743, 2.852, 5.885], [3.355, 4.049, 6.468], [8.206, 4.175, 11.347], [0.94, 9.397, 7.718], [4.732, 4.597, 5.78], [8.635, 9.6, 5.867], [7.452, 8.621, 9.785], [4.69, 9.666, 21.854], [3.715, 0.89, 20.033], [9.599, 8.416, 14.657], [1.286, 6.211, 18.938], [9.878, 4.412, 12.377], [7.458, 0.92, 23.614], [2.16, 9.664, 21.648], [0.918, 2.666, 23.237], [7.458, 7.922, 23.626], [3.805, 4.355, 19.98], [7.458, 4.415, 23.62], [5.015, 4.42, 23.663], [1.632, 7.16, 16.978], [5.015, 7.914, 23.665], [4.694, 2.668, 21.849], [6.035, 8.308, 19.324], [8.764, 0.856, 19.919], [6.913, 3.044, 18.255], [4.162, 10.254, 14.257], [3.549, 6.588, 17.574], [6.163, 2.667, 23.243], [9.937, 9.666, 21.857], [3.07, 10.248, 16.132], [8.75, 0.165, 17.505], [8.557, 2.071, 18.245], [5.016, 0.919, 23.665], [7.409, 6.175, 21.665], [6.162, 9.666, 23.246], [0.612, 5.494, 16.492], [7.574, 8.318, 17.311], [5.707, 7.548, 17.315], [0.913, 6.167, 23.239], [4.671, 1.605, 14.104], [7.684, 9.556, 19.085], [1.124, 3.172, 12.187], [3.575, 7.916, 22.134], [6.158, 6.167, 23.246], [8.759, 2.561, 16.196], [8.651, 5.826, 17.751], [8.822, 7.918, 22.148], [4.736, 9.246, 16.977], [7.408, 9.668, 21.661], [3.197, 6.141, 19.535], [4.692, 6.168, 21.846], [10.27, 4.42, 23.668], [2.879, 2.961, 14.265], [2.212, 7.92, 23.612], [6.15, 0.354, 18.978], [9.938, 6.17, 21.853], [7.601, 6.256, 19.508], [4.427, 9.727, 19.154], [2.64, 9.848, 18.05], [3.578, 4.418, 22.131], [0.188, 8.474, 17.239], [4.04, 1.537, 16.08], [2.165, 2.669, 21.648], [3.546, 8.032, 20.04], [2.212, 4.414, 23.605], [10.26, 4.988, 18.45], [3.58, 0.917, 22.132], [8.826, 4.419, 22.146], [10.271, 0.918, 23.666], [9.941, 2.67, 21.854], [0.917, 9.664, 23.238], [8.662, 7.917, 19.971], [8.828, 0.918, 22.143], [2.211, 0.914, 23.602], [8.881, 4.69, 19.977], [9.898, 9.87, 16.042], [2.162, 6.173, 21.652], [10.269, 7.915, 23.67], [7.414, 2.672, 21.659], [8.783, 9.597, 12.832], [0.546, 2.947, 15.79], [5.496, 2.397, 19.82], [6.043, 6.756, 15.508], [8.433, 6.811, 15.731], [4.986, 8.202, 14.012], [5.944, 5.843, 18.481], [1.054, 0.558, 19.605], [6.612, 2.206, 14.578], [1.061, 0.511, 15.901], [8.56, 5.809, 13.214], [2.386, 8.204, 15.382], [9.265, 3.067, 13.815], [1.001, 7.506, 13.719], [5.392, 4.072, 16.534], [8.753, 0.541, 14.53]]}, "structure_after_r2SCAN": {"cell_angstrom": [10.5, 10.5, 29.0], "elements": "O O O O Si O O Si Si Si O O Si O O O O Si Si O O O O O Si Si O Si O O O O O Si Si Si O Si Si Si Si O O O O O O Si O O O O O O O O O O Si Si Si O O Si O O Si O O O Si O O O O O Hf O O Hf O O O O Hf O O O O O O O Hf O Hf O Hf O O Hf O O Hf Hf Hf Hf O Hf Hf O O Hf O O Hf O O O O O O Hf Hf O Hf O O O O O Hf Hf Hf O O Hf O Hf O O Hf O O O Ca Ca Ca O Ca Ca O Ra O O O O O Ca Ra O", "tags": "1011010000011000100100010110010101111111100011011001010111101110100100012111122221221221111122111222111211122112121221212111211212122222122112221111111111111111", "positions_angstrom": [[0.298, 5.451, 10.718], [8.428, 9.501, 7.476], [1.293, 2.393, 9.634], [9.919, 1.674, 11.273], [6.46, 1.243, 6.0], [6.693, 8.929, 12.366], [7.334, 5.438, 5.717], [0.918, 10.482, 6.514], [5.293, 10.36, 8.245], [8.407, 6.592, 6.175], [3.147, 2.494, 6.083], [6.965, 6.614, 11.206], [6.512, 8.154, 10.986], [2.041, 4.934, 6.053], [6.105, 4.55, 7.967], [6.341, 0.931, 7.592], [3.083, 8.913, 12.077], [0.314, 2.493, 8.327], [7.405, 8.448, 8.172], [1.698, 9.799, 10.046], [0.814, 1.424, 7.237], [8.409, 8.034, 5.345], [5.873, 8.886, 7.783], [4.838, 5.246, 10.178], [0.693, 5.272, 6.921], [3.618, 7.694, 11.127], [7.453, 1.272, 10.513], [3.574, 0.929, 6.128], [9.287, 2.164, 8.72], [5.283, 2.743, 9.715], [3.861, 0.274, 7.604], [0.528, 9.236, 12.383], [2.281, 0.068, 5.616], [0.379, 9.334, 9.23], [2.258, 4.053, 13.083], [7.415, 5.404, 12.141], [5.967, 4.816, 12.687], [0.94, 6.53, 9.731], [8.958, 1.221, 9.996], [8.395, 2.194, 14.749], [1.794, 9.837, 11.659], [7.872, 6.982, 7.668], [10.147, 10.115, 5.566], [5.003, 0.852, 5.33], [4.972, 8.096, 10.379], [10.475, 7.847, 9.68], [0.218, 3.897, 7.586], [5.807, 1.493, 10.623], [2.014, 0.93, 11.904], [9.927, 5.966, 6.15], [1.153, 6.205, 8.149], [4.157, 6.678, 12.324], [7.592, 0.254, 5.34], [5.31, 1.678, 12.121], [3.555, 4.084, 8.094], [5.245, 0.164, 9.833], [3.439, 4.242, 12.016], [10.783, 3.377, 17.988], [1.024, 1.966, 11.17], [6.264, 4.364, 6.335], [4.676, 5.208, 11.782], [9.631, 10.279, 9.664], [2.427, 7.016, 10.299], [4.898, 4.13, 9.007], [1.241, 5.255, 13.467], [6.743, 2.852, 5.885], [3.355, 4.049, 6.468], [8.216, 4.275, 11.32], [0.94, 9.397, 7.718], [4.732, 4.597, 5.78], [8.635, 9.6, 5.867], [7.474, 8.635, 9.771], [5.194, 10.086, 21.811], [4.207, 1.296, 19.979], [9.816, 8.477, 14.693], [1.74, 6.454, 18.891], [9.897, 4.47, 12.349], [7.963, 1.34, 23.571], [2.665, 10.085, 21.605], [1.423, 3.087, 23.193], [7.962, 8.343, 23.583], [4.331, 4.753, 19.904], [7.962, 4.836, 23.577], [5.519, 4.841, 23.62], [2.055, 7.461, 16.983], [5.519, 8.335, 23.622], [5.198, 3.089, 21.806], [6.582, 8.763, 19.217], [9.188, 1.347, 19.955], [7.309, 3.555, 18.248], [4.375, 10.51, 14.269], [3.963, 6.871, 17.525], [6.668, 3.087, 23.2], [10.441, 10.086, 21.814], [3.24, 10.502, 16.133], [9.232, 0.563, 17.657], [8.902, 2.508, 18.225], [5.521, 1.339, 23.622], [7.914, 6.596, 21.622], [6.666, 10.086, 23.203], [0.963, 5.936, 16.373], [8.144, 8.831, 17.034], [6.306, 8.05, 17.226], [1.418, 6.587, 23.196], [4.82, 1.858, 14.148], [8.178, 10.072, 19.225], [1.146, 3.231, 12.16], [4.08, 8.337, 22.091], [6.662, 6.588, 23.203], [8.964, 2.783, 16.153], [9.063, 6.263, 17.699], [9.327, 8.339, 22.104], [5.108, 9.578, 16.917], [7.912, 10.088, 21.618], [3.676, 6.53, 19.493], [5.197, 6.589, 21.803], [10.775, 4.841, 23.624], [2.887, 3.15, 14.235], [2.716, 8.34, 23.569], [6.617, 0.791, 18.922], [10.443, 6.591, 21.81], [8.065, 6.663, 19.479], [4.871, 10.13, 19.086], [3.045, 10.23, 18.071], [4.083, 4.838, 22.088], [0.635, 8.764, 17.319], [4.11, 1.836, 16.064], [2.669, 3.09, 21.605], [4.093, 8.415, 19.98], [2.716, 4.834, 23.562], [10.668, 5.352, 18.324], [4.085, 1.337, 22.088], [9.331, 4.839, 22.103], [10.776, 1.339, 23.622], [10.445, 3.091, 21.81], [1.421, 10.085, 23.195], [9.122, 8.324, 19.918], [9.333, 1.338, 22.1], [2.716, 1.335, 23.559], [9.378, 5.087, 19.911], [9.958, 9.873, 16.203], [2.667, 6.594, 21.609], [10.774, 8.335, 23.627], [7.918, 3.093, 21.616], [8.865, 9.634, 12.986], [0.818, 2.807, 15.714], [5.931, 2.825, 19.781], [6.383, 7.071, 15.464], [8.701, 6.783, 15.545], [5.039, 8.398, 14.091], [6.415, 6.35, 18.417], [1.514, 1.143, 19.606], [6.761, 2.382, 14.603], [1.233, 0.588, 15.863], [8.57, 5.834, 13.241], [2.778, 8.421, 15.32], [9.356, 3.092, 13.728], [1.208, 7.622, 13.842], [5.55, 4.55, 16.657], [8.849, 0.629, 14.641]]}, "run_times": ["melt and quench of 2 cells with the learned potential PET-MAD, 64 runs (160 atoms): 3,443 to 6,582 s each on 4 vCPUs (AMD EPYC, Intel Xeon).", "r²SCAN relaxation, 127 runs (160 atoms): 231 to 2,718 s each on 16 vCPUs (AMD EPYC, Intel Xeon).", "HSE06 single point, 4 runs (160 atoms): 812 to 946 s each on 16 vCPUs (Intel Xeon)."]}